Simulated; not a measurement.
{"formula": "Ba2CoIr3O12", "space_group": "C2/m", "property": "plasma frequency and Fermi velocity", "method": {"name": "r²SCAN+U (U = 2.3 eV on Co)", "program": "The DFT code and BoltzTraP2 26.3.1", "known_error": "In our tests on 28 metals, its plasma frequencies missed the measured ones by 13% in the median and were mostly too high, most of all in the magnets Fe and FeSn, at 1.7 and 2.6 times the measured."}, "notes": ["BoltzTraP2 interpolated the bands from 256 irreducible k-points. The sums over the Fermi surface are at 300 K, without spin–orbit coupling. The plasma frequency is Drude's, unscreened. All electrons are taken to have one mean free path λ, which isn't calculated. Correlations that make electrons heavier are left out.", "These figures depend on the U, and this method can leave a real Mott insulator metallic.", "These are the figures of the magnetic order that is given, and can change much with that order.", "The remaining notes are on the crystal's structure and ground state.", "The magnetic orders were compared without spin–orbit coupling, which is strong on Ir, and can change which is lowest.", "r²SCAN+U can choose the wrong magnetic order, or give one to a crystal that really has none.", "With a U, an order of the d orbitals can distort a crystal far more than it really does."], "caution": "The crystal's structure or ground state is in some doubt; see the notes after the results.", "values": {"plasma_frequency_eV": 1.43, "rms_fermi_velocity_1e5_m_per_s": 1.52, "resistivity_times_mean_free_path_1e-16_ohm_m2": 40.3, "lowest_plasma_frequency_eV": 1.19, "highest_plasma_frequency_eV": 1.59, "resistivity_times_mean_free_path_along_best_axis_1e-16_ohm_m2": 35.2, "resistivity_times_mean_free_path_along_worst_axis_1e-16_ohm_m2": 56.0, "spin_polarisation_of_current_percent": -17}, "structure": {"cell": {"a": 11.877, "b": 7.053, "c": 6.934, "beta": 124.01}, "sites": [["Ba", "4i", 0.356, 0, 0.6425], ["Co", "2a", 0, 0, 0], ["Ir", "2c", 0, 0, 0.5], ["Ir", "4e", 0.25, 0.25, 0], ["O", "4i", 0.0707, 0, 0.3156], ["O", "4i", 0.3367, 0, 0.0687], ["O", "8j", 0.1237, 0.1918, 0.0752], ["O", "8j", 0.1339, 0.1998, 0.6669]], "relaxed_in": "r²SCAN+U (U = 2.3 eV on Co)", "starting_structure": "a calculated one from the Alexandria database"}, "ground_state": {"method": "r²SCAN+U", "program": "dft", "energy_above_hull_meV_per_atom": 70, "magnetic_order": "ferrimagnetic", "kind_of_order_is_decided_in_this_method": false}, "notes_on_the_results": {"notes": ["The plasma frequency is 1.59 eV along b, 1.48 at 8° from c and 1.19 at 8° from the normal to the bc plane, with a root mean square of 1.43.", "The resistivity times λ is 35.2 × 10⁻¹⁶ Ω m² along b, 35.4 at 12° from c and 56.0 at 12° from the normal to the bc plane, with a harmonic mean of 40.3.", "The mean plasma frequency is 0.92 eV for the majority spin and 1.09 eV for the minority spin, which add in squares. In these sums the two spins have 0.21 and 0.24 states per eV and atom, with root-mean-square velocities of 1.44 and 1.59 × 10⁵ m/s. With one relaxation time, the current's spin polarisation is 17%, in favour of the minority spin.", "The remaining notes are on the crystal's structure and ground state.", "The crystal's structure is within 0.1 Å of space group R-3m.", "The crystal's relaxation began in space group R-3m with 18 atoms in the primitive cell, and didn't keep that symmetry.", "The magnetic order is undecided, since the lowest states are too close to rank with confidence.", "The crystal comes out as a metal with its U, which suits insulators: a U favours moments, and an order of charges or orbitals that would open a gap can be missed."]}, "run_times": {"this_property": ["r²SCAN+U single point with band energies, 3 runs (18 atoms, 384 k-points, spin-polarised): from 39 s (bands at 95 k-points) to 76 s (bands at 320 k-points) on 16 vCPUs (AMD EPYC), summing to 3.1 min.", "BoltzTraP2, band interpolation and Boltzmann transport, 2 runs (18 atoms): 5 s (10 bands, 95 irreducible k-points) and 5 s (11 bands, 256 irreducible k-points) on 4 vCPUs (AMD EPYC).", "Together these used 50 vCPU-minutes."]}}